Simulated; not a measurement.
{"formula": "Mg6PdPt5", "space_group": "Cmmm", "property": "orbital make-up of the electronic states", "method": {"name": "r²SCAN, with Löwdin's projections of the states", "program": "our DFT code", "known_error": "In our tests on 61 crystals, our DFT code and VASP agreed within 0.05 eV on a centre and 1 point on a share nine times in ten, but another choice of orbitals often changes a share by 10 to 60% of itself, and typically moves a centre by 0.1 eV, or by 0.3 for an early metal's d and 0.7 for a metal's p."}, "notes": ["Our DFT code projects the states on free atoms' orbitals, made orthogonal by Löwdin's method, and our own script averages over energy, so counts and shares are approximate.", "A shell's centre is the mean energy of the middle 80% of its filled states, over all its element's atoms, and its marks are the means around their 10% and 90% points. Its count includes its share of the bonds, so a formally empty shell has one too.", "Energies are from the Fermi level, and states are counted down to −12 eV. A shell may have gaps between its marks, so its centre is a mean and needn't be a level. Weight in a distant band can pull a mark far out, and the centre too.", "Densities of states are of both spins, and are converged to about 5%, except beside narrow peaks and in dips. Those at the Fermi level are averaged over about 0.1 eV, so beside a steep edge they take in its tail.", "These states are calculated without spin–orbit coupling, which would split Pt 5d."], "caution": "Some of these results are doubtful; see the notes after them.", "structure": {"cell": {"a": 4.231, "b": 12.692, "c": 6.917}, "sites": [["Mg", "4k", 0, 0, 0.2504], ["Mg", "8n", 0, 0.3328, 0.2506], ["Pd", "2b", 0.5, 0, 0], ["Pt", "2c", 0.5, 0, 0.5], ["Pt", "4i", 0, 0.1666, 0], ["Pt", "4j", 0, 0.1665, 0.5]], "relaxed_in": "r²SCAN", "starting_structure": "a calculated one from the Alexandria database"}, "values": {"filled_shells": {"Pd 4d": {"electrons_per_atom": 9.6, "centre_eV": -3.21, "lower_mark_eV": -4.6, "upper_mark_eV": -1.9}, "Pt 5d": {"electrons_per_atom": 9.4, "centre_eV": -3.31, "lower_mark_eV": -4.9, "upper_mark_eV": -1.9}}, "states_at_the_fermi_level_per_eV_per_atom": 0.2, "mean_states_per_eV_per_atom_in_ranges_from_the_fermi_level": {"−1.5 to 0 eV": 0.29, "−0.3 to 0 eV": 0.2, "0 to 0.3 eV": 0.2, "0 to 1.5 eV": 0.28}, "shares_at_the_fermi_level_percent": {"Pt 5d": 21, "Pd 4d": 4, "the rest": 76}, "states_at_the_fermi_level_per_eV_per_atom_of_its_element": {"Pd 4d": 0.083, "Pt 5d": 0.098}}, "ground_state": {"method": "r²SCAN", "program": "our DFT code", "energy_above_hull_meV_per_atom": 1, "magnetic_order": "none"}, "notes_on_the_results": {"notes": ["Within 1.5 eV of the Fermi level the density of states, per eV and atom and averaged over about 0.1 eV, is highest (0.58) at the lower end of that range. Within 1.5 eV of the Fermi level it is lowest (0.20) at +0.05 eV.", "The rest of the states lies in shells that aren't named, such as most elements' outer s, or in no orbital, as between the atoms. At the Fermi level it is so large that the named shells are a poor description. Most metals' empty p shells aren't projected on, so their neighbours' counts and shares take in part of that weight."]}, "run_times": {"this_property": ["Our DFT code, r²SCAN single point with density of states (12 atoms, 405 k-points, 2,560-point k-mesh for the density of states): 34 s on 16 vCPUs (AMD EPYC)."]}}